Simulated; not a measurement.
{"formula": "Ba5P4", "space_group": "Pnma", "property": "infrared spectrum", "method": {"name": "r²SCAN+rVV10, from the harmonic vibrations at Γ and the Born charges, with the response to a field in r²SCAN", "program": "dft", "known_error": "In our tests of r²SCAN on 200 measured infrared and Raman lines of 41 crystals, half of the frequencies were within 1.6% and nine in ten within 7%, soft ones worst, but no intensity was compared with a measurement."}, "notes": ["By symmetry, the optical modes are 15Ag + 12B1g + 15B2g + 12B3g, seen in Raman spectra alone; 14B1u + 11B2u + 14B3u, seen in infrared spectra alone; and 12Au, seen in neither.", "Only a few kinds of bond are examined in naming a mode's motion, so it may also stretch others.", "The lines are at their harmonic, transverse frequencies. Stability away from Γ wasn't calculated. Intensities are areas, averaged over directions and for a mole of the formula as it's written. A relative one has the largest as 100, and is null where symmetry forbids the line. Brackets give the direction of the field that is absorbed. Only the main shares of the kinetic energy are given.", "The remaining notes are on the crystal's structure and ground state.", "The gap in r²SCAN+rVV10 is typically 20 to 30% too narrow, by our tests."], "caution": "Some of these results are doubtful; see the notes after them.", "structure": {"cell": {"a": 8.346, "b": 16.501, "c": 8.432}, "sites": [["Ba", "4c", 0.2398, 0.25, 0.0075], ["Ba", "8d", 0.0618, 0.1012, 0.6721], ["Ba", "8d", 0.0991, 0.6041, 0.844], ["P", "4c", 0.1366, 0.25, 0.4154], ["P", "4c", 0.332, 0.25, 0.6071], ["P", "8d", 0.2416, 0.0521, 0.0139]], "relaxed_in": "r²SCAN+rVV10", "starting_structure": "a measured one from the Crystallography Open Database"}, "values": {"infrared_active_lines": 39, "strongest_line_cm-1": 159, "its_intensity_km_per_mol": 1257, "total_intensity_km_per_mol": 4396, "highest_polar_longitudinal_frequency_cm-1": 368, "lines": [{"frequency_cm-1": 10, "symmetry": "Ag", "relative_intensity": null, "raman_active": true, "kinetic_energy": "Ba 86%"}, {"frequency_cm-1": 32, "symmetry": "B1u (∥ c)", "relative_intensity": 2, "raman_active": false, "kinetic_energy": "Ba 92%"}, {"frequency_cm-1": 37, "symmetry": "B3u (∥ a)", "relative_intensity": 1, "raman_active": false, "kinetic_energy": "Ba 97%"}, {"frequency_cm-1": 38, "symmetry": "Au", "relative_intensity": null, "raman_active": false, "kinetic_energy": "Ba 92%"}, {"frequency_cm-1": 40, "symmetry": "B2g", "relative_intensity": null, "raman_active": true, "kinetic_energy": "Ba 94%"}, {"frequency_cm-1": 40, "symmetry": "Ag", "relative_intensity": null, "raman_active": true, "kinetic_energy": "Ba 95%"}, {"frequency_cm-1": 40, "symmetry": "B2u (∥ b)", "relative_intensity": 0, "raman_active": false, "kinetic_energy": "Ba 92%"}, {"frequency_cm-1": 45, "symmetry": "B2g", "relative_intensity": null, "raman_active": true, "kinetic_energy": "Ba 92%"}, {"frequency_cm-1": 46, "symmetry": "B1u (∥ c)", "relative_intensity": 0, "raman_active": false, "kinetic_energy": "Ba 93%"}, {"frequency_cm-1": 47, "symmetry": "B1g", "relative_intensity": null, "raman_active": true, "kinetic_energy": "Ba 96%"}, {"frequency_cm-1": 51, "symmetry": "B3g", "relative_intensity": null, "raman_active": true, "kinetic_energy": "Ba 89%"}, {"frequency_cm-1": 52, "symmetry": "Ag", "relative_intensity": null, "raman_active": true, "kinetic_energy": "Ba 95%"}, {"frequency_cm-1": 58, "symmetry": "B3g", "relative_intensity": null, "raman_active": true, "kinetic_energy": "Ba 98%"}, {"frequency_cm-1": 59, "symmetry": "Au", "relative_intensity": null, "raman_active": false, "kinetic_energy": "Ba 87%"}, {"frequency_cm-1": 59, "symmetry": "B1g", "relative_intensity": null, "raman_active": true, "kinetic_energy": "Ba 91%"}, {"frequency_cm-1": 62, "symmetry": "B2u (∥ b)", "relative_intensity": 3, "raman_active": false, "kinetic_energy": "Ba 95%"}, {"frequency_cm-1": 64, "symmetry": "B2g", "relative_intensity": null, "raman_active": true, "kinetic_energy": "Ba 95%"}, {"frequency_cm-1": 65, "symmetry": "B3u (∥ a)", "relative_intensity": 0, "raman_active": false, "kinetic_energy": "Ba 99%"}, {"frequency_cm-1": 67, "symmetry": "Au", "relative_intensity": null, "raman_active": false, "kinetic_energy": "Ba 99%"}, {"frequency_cm-1": 68, "symmetry": "B3g", "relative_intensity": null, "raman_active": true, "kinetic_energy": "Ba 99%"}, {"frequency_cm-1": 68, "symmetry": "B3u (∥ a)", "relative_intensity": 0, "raman_active": false, "kinetic_energy": "Ba 94%"}, {"frequency_cm-1": 70, "symmetry": "Ag", "relative_intensity": null, "raman_active": true, "kinetic_energy": "Ba 97%"}, {"frequency_cm-1": 72, "symmetry": "B1g", "relative_intensity": null, "raman_active": true, "kinetic_energy": "Ba 98%"}, {"frequency_cm-1": 72, "symmetry": "B1u (∥ c)", "relative_intensity": 2, "raman_active": false, "kinetic_energy": "Ba 92%"}, {"frequency_cm-1": 72, "symmetry": "Au", "relative_intensity": null, "raman_active": false, "kinetic_energy": "Ba 91%"}, {"frequency_cm-1": 73, "symmetry": "Au", "relative_intensity": null, "raman_active": false, "kinetic_energy": "Ba 94%"}, {"frequency_cm-1": 74, "symmetry": "B2g", "relative_intensity": null, "raman_active": true, "kinetic_energy": "Ba 97%"}, {"frequency_cm-1": 74, "symmetry": "B2u (∥ b)", "relative_intensity": 0, "raman_active": false, "kinetic_energy": "Ba 96%"}, {"frequency_cm-1": 78, "symmetry": "B1u (∥ c)", "relative_intensity": 0, "raman_active": false, "kinetic_energy": "Ba 95%"}, {"frequency_cm-1": 80, "symmetry": "B3u (∥ a)", "relative_intensity": 0, "raman_active": false, "kinetic_energy": "Ba 99%"}, {"frequency_cm-1": 80, "symmetry": "B2u (∥ b)", "relative_intensity": 0, "raman_active": false, "kinetic_energy": "Ba 99%"}, {"frequency_cm-1": 80, "symmetry": "B1g", "relative_intensity": null, "raman_active": true, "kinetic_energy": "Ba 93%"}, {"frequency_cm-1": 82, "symmetry": "B3u (∥ a)", "relative_intensity": 0, "raman_active": false, "kinetic_energy": "Ba 97%"}, {"frequency_cm-1": 82, "symmetry": "Ag", "relative_intensity": null, "raman_active": true, "kinetic_energy": "Ba 98%"}, {"frequency_cm-1": 84, "symmetry": "B1g", "relative_intensity": null, "raman_active": true, "kinetic_energy": "Ba 98%"}, {"frequency_cm-1": 85, "symmetry": "Ag", "relative_intensity": null, "raman_active": true, "kinetic_energy": "Ba 98%"}, {"frequency_cm-1": 87, "symmetry": "B3g", "relative_intensity": null, "raman_active": true, "kinetic_energy": "Ba 96%"}, {"frequency_cm-1": 90, "symmetry": "B1u (∥ c)", "relative_intensity": 9, "raman_active": false, "kinetic_energy": "Ba 90%"}, {"frequency_cm-1": 91, "symmetry": "B2g", "relative_intensity": null, "raman_active": true, "kinetic_energy": "Ba 88%"}, {"frequency_cm-1": 91, "symmetry": "B3u (∥ a)", "relative_intensity": 7, "raman_active": false, "kinetic_energy": "Ba 95%"}, {"frequency_cm-1": 92, "symmetry": "B1g", "relative_intensity": null, "raman_active": true, "kinetic_energy": "Ba 95%"}, {"frequency_cm-1": 92, "symmetry": "B3g", "relative_intensity": null, "raman_active": true, "kinetic_energy": "Ba 95%"}, {"frequency_cm-1": 94, "symmetry": "Au", "relative_intensity": null, "raman_active": false, "kinetic_energy": "Ba 90%"}, {"frequency_cm-1": 94, "symmetry": "B3u (∥ a)", "relative_intensity": 0, "raman_active": false, "kinetic_energy": "Ba 78%, P 22%"}, {"frequency_cm-1": 98, "symmetry": "B1g", "relative_intensity": null, "raman_active": true, "kinetic_energy": "Ba 93%"}, {"frequency_cm-1": 98, "symmetry": "Ag", "relative_intensity": null, "raman_active": true, "kinetic_energy": "Ba 86%"}, {"frequency_cm-1": 98, "symmetry": "B2u (∥ b)", "relative_intensity": 0, "raman_active": false, "kinetic_energy": "Ba 100%"}, {"frequency_cm-1": 99, "symmetry": "B2g", "relative_intensity": null, "raman_active": true, "kinetic_energy": "Ba 87%"}, {"frequency_cm-1": 103, "symmetry": "B2g", "relative_intensity": null, "raman_active": true, "kinetic_energy": "Ba 98%"}, {"frequency_cm-1": 103, "symmetry": "B3g", "relative_intensity": null, "raman_active": true, "kinetic_energy": "Ba 99%"}, {"frequency_cm-1": 106, "symmetry": "B2u (∥ b)", "relative_intensity": 2, "raman_active": false, "kinetic_energy": "Ba 98%"}, {"frequency_cm-1": 112, "symmetry": "B1u (∥ c)", "relative_intensity": 0, "raman_active": false, "kinetic_energy": "Ba 82%, P 18%"}, {"frequency_cm-1": 115, "symmetry": "B1u (∥ c)", "relative_intensity": 3, "raman_active": false, "kinetic_energy": "Ba 94%"}, {"frequency_cm-1": 116, "symmetry": "B2g", "relative_intensity": null, "raman_active": true, "kinetic_energy": "Ba 68%, P 32%"}, {"frequency_cm-1": 117, "symmetry": "Ag", "relative_intensity": null, "raman_active": true, "kinetic_energy": "Ba 87%"}, {"frequency_cm-1": 119, "symmetry": "B2g", "relative_intensity": null, "raman_active": true, "kinetic_energy": "P 51%, Ba 49%"}, {"frequency_cm-1": 120, "symmetry": "B3u (∥ a)", "relative_intensity": 16, "raman_active": false, "kinetic_energy": "P 85%", "motion": "shifts P₂ groups"}, {"frequency_cm-1": 120, "symmetry": "B1u (∥ c)", "relative_intensity": 17, "raman_active": false, "kinetic_energy": "P 65%, Ba 35%", "motion": "shifts P₂ groups"}, {"frequency_cm-1": 121, "symmetry": "Au", "relative_intensity": null, "raman_active": false, "kinetic_energy": "Ba 94%"}, {"frequency_cm-1": 122, "symmetry": "B3g", "relative_intensity": null, "raman_active": true, "kinetic_energy": "Ba 95%"}, {"frequency_cm-1": 123, "symmetry": "Ag", "relative_intensity": null, "raman_active": true, "kinetic_energy": "P 72%, Ba 28%", "motion": "shifts P₂ groups"}, {"frequency_cm-1": 156, "symmetry": "B2g", "relative_intensity": null, "raman_active": true, "kinetic_energy": "P 93%", "motion": "turns P₂ groups"}, {"frequency_cm-1": 156, "symmetry": "B1u (∥ c)", "relative_intensity": 20, "raman_active": false, "kinetic_energy": "P 92%", "motion": "turns P₂ groups"}, {"frequency_cm-1": 157, "symmetry": "Ag", "relative_intensity": null, "raman_active": true, "kinetic_energy": "P 84%, Ba 16%", "motion": "shifts P₂ groups"}, {"frequency_cm-1": 159, "symmetry": "B3u (∥ a)", "relative_intensity": 18, "raman_active": false, "kinetic_energy": "P 80%, Ba 20%", "motion": "shifts P₂ groups"}, {"frequency_cm-1": 159, "symmetry": "B2u (∥ b)", "relative_intensity": 100, "raman_active": false, "kinetic_energy": "P 81%, Ba 19%", "motion": "shifts P₂ groups"}, {"frequency_cm-1": 160, "symmetry": "B2g", "relative_intensity": null, "raman_active": true, "kinetic_energy": "P 85%", "motion": "shifts P₂ groups"}, {"frequency_cm-1": 161, "symmetry": "B1u (∥ c)", "relative_intensity": 0, "raman_active": false, "kinetic_energy": "P 84%, Ba 16%"}, {"frequency_cm-1": 164, "symmetry": "B3g", "relative_intensity": null, "raman_active": true, "kinetic_energy": "P 88%", "motion": "shifts P₂ groups"}, {"frequency_cm-1": 164, "symmetry": "Au", "relative_intensity": null, "raman_active": false, "kinetic_energy": "P 80%, Ba 20%"}, {"frequency_cm-1": 168, "symmetry": "B1g", "relative_intensity": null, "raman_active": true, "kinetic_energy": "P 92%"}, {"frequency_cm-1": 169, "symmetry": "Au", "relative_intensity": null, "raman_active": false, "kinetic_energy": "P 83%, Ba 17%", "motion": "shifts P₂ groups"}, {"frequency_cm-1": 169, "symmetry": "Ag", "relative_intensity": null, "raman_active": true, "kinetic_energy": "P 99%", "motion": "turns P₂ groups"}, {"frequency_cm-1": 169, "symmetry": "B3u (∥ a)", "relative_intensity": 3, "raman_active": false, "kinetic_energy": "P 99%", "motion": "turns P₂ groups"}, {"frequency_cm-1": 170, "symmetry": "B1u (∥ c)", "relative_intensity": 40, "raman_active": false, "kinetic_energy": "P 88%"}, {"frequency_cm-1": 174, "symmetry": "B2u (∥ b)", "relative_intensity": 0, "raman_active": false, "kinetic_energy": "P 95%", "motion": "turns P₂ groups"}, {"frequency_cm-1": 174, "symmetry": "B1g", "relative_intensity": null, "raman_active": true, "kinetic_energy": "P 98%", "motion": "turns P₂ groups"}, {"frequency_cm-1": 175, "symmetry": "Ag", "relative_intensity": null, "raman_active": true, "kinetic_energy": "P 97%"}, {"frequency_cm-1": 175, "symmetry": "B3g", "relative_intensity": null, "raman_active": true, "kinetic_energy": "P 95%", "motion": "turns P₂ groups"}, {"frequency_cm-1": 175, "symmetry": "Au", "relative_intensity": null, "raman_active": false, "kinetic_energy": "P 98%", "motion": "turns P₂ groups"}, {"frequency_cm-1": 178, "symmetry": "B3g", "relative_intensity": null, "raman_active": true, "kinetic_energy": "P 95%"}, {"frequency_cm-1": 186, "symmetry": "Au", "relative_intensity": null, "raman_active": false, "kinetic_energy": "P 93%"}, {"frequency_cm-1": 187, "symmetry": "B3u (∥ a)", "relative_intensity": 64, "raman_active": false, "kinetic_energy": "P 87%"}, {"frequency_cm-1": 188, "symmetry": "B1g", "relative_intensity": null, "raman_active": true, "kinetic_energy": "P 95%"}, {"frequency_cm-1": 189, "symmetry": "B2g", "relative_intensity": null, "raman_active": true, "kinetic_energy": "P 95%"}, {"frequency_cm-1": 190, "symmetry": "B2u (∥ b)", "relative_intensity": 0, "raman_active": false, "kinetic_energy": "P 92%"}, {"frequency_cm-1": 192, "symmetry": "B1u (∥ c)", "relative_intensity": 8, "raman_active": false, "kinetic_energy": "P 98%"}, {"frequency_cm-1": 199, "symmetry": "B3g", "relative_intensity": null, "raman_active": true, "kinetic_energy": "P 94%"}, {"frequency_cm-1": 201, "symmetry": "Au", "relative_intensity": null, "raman_active": false, "kinetic_energy": "P 95%"}, {"frequency_cm-1": 203, "symmetry": "Ag", "relative_intensity": null, "raman_active": true, "kinetic_energy": "P 96%"}, {"frequency_cm-1": 204, "symmetry": "B2g", "relative_intensity": null, "raman_active": true, "kinetic_energy": "P 97%"}, {"frequency_cm-1": 207, "symmetry": "B1g", "relative_intensity": null, "raman_active": true, "kinetic_energy": "P 94%"}, {"frequency_cm-1": 208, "symmetry": "B2u (∥ b)", "relative_intensity": 12, "raman_active": false, "kinetic_energy": "P 97%"}, {"frequency_cm-1": 208, "symmetry": "B1u (∥ c)", "relative_intensity": 10, "raman_active": false, "kinetic_energy": "P 96%"}, {"frequency_cm-1": 210, "symmetry": "Ag", "relative_intensity": null, "raman_active": true, "kinetic_energy": "P 94%"}, {"frequency_cm-1": 219, "symmetry": "B1g", "relative_intensity": null, "raman_active": true, "kinetic_energy": "P 84%, Ba 16%"}, {"frequency_cm-1": 224, "symmetry": "B3u (∥ a)", "relative_intensity": 0, "raman_active": false, "kinetic_energy": "P 98%"}, {"frequency_cm-1": 229, "symmetry": "B2u (∥ b)", "relative_intensity": 8, "raman_active": false, "kinetic_energy": "P 99%"}, {"frequency_cm-1": 237, "symmetry": "B3g", "relative_intensity": null, "raman_active": true, "kinetic_energy": "P 98%"}, {"frequency_cm-1": 239, "symmetry": "B2g", "relative_intensity": null, "raman_active": true, "kinetic_energy": "P 98%"}, {"frequency_cm-1": 253, "symmetry": "B3u (∥ a)", "relative_intensity": 0, "raman_active": false, "kinetic_energy": "P 93%"}, {"frequency_cm-1": 368, "symmetry": "Ag", "relative_intensity": null, "raman_active": true, "kinetic_energy": "P 100%", "motion": "stretches P–P"}, {"frequency_cm-1": 368, "symmetry": "B2g", "relative_intensity": null, "raman_active": true, "kinetic_energy": "P 100%", "motion": "stretches P–P"}, {"frequency_cm-1": 368, "symmetry": "B3u (∥ a)", "relative_intensity": 0, "raman_active": false, "kinetic_energy": "P 100%", "motion": "stretches P–P"}, {"frequency_cm-1": 368, "symmetry": "B1u (∥ c)", "relative_intensity": 0, "raman_active": false, "kinetic_energy": "P 100%", "motion": "stretches P–P"}]}, "ground_state": {"method": "r²SCAN+rVV10", "program": "dft", "energy_above_hull_meV_per_atom": 0, "magnetic_order": "none"}, "notes_on_the_results": {"notes": ["The Born charges, as means over directions and each element's atoms, are 2.47 for Ba and −3.09 for P. A line's dipole needn't follow from the mean Born charges, since their principal values run from 2.14 to 3.41 for Ba and from −3.85 to −2.42 for P.", "The lowest vibration at Γ, at 10 cm⁻¹, is too near zero to tell whether the crystal would distort."]}, "run_times": {"this_property": ["r²SCAN+rVV10 finite-difference Γ-point phonons with their ground state (36 atoms, 24 k-points): 19 s on one H100 GPU.", "r²SCAN DFPT permittivity and Born charges with their ground state (36 atoms, 24 k-points, further k-points of its own for the field's response): 7 s on one H100 GPU.", "Together these used 26 s of an H100."]}}